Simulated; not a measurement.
{"formula": "Au2ZnIn2", "space_group": "Pmmn", "property": "Bader charges", "method": {"name": "r²SCAN, with Bader's analysis of the density", "program": "our DFT code", "known_error": "In our tests on over 100 crystals, our DFT code's and VASP's mean charges of an element differed by 0.01 e in the median, and by about 0.3 e at most, in perchlorates, where our DFT code's match a calculation with all the electrons."}, "notes": ["Sites are numbered by element in the order of the structure's list, and are given only where an element's atoms differ by 0.05 e or more.", "A Bader charge is not an oxidation state: in a salt it's usually smaller, and in an alloy it also counts how the atoms share the space.", "Our own script averages the atoms' charges, and gives any maximum of the density on a bond between two like atoms of a non-metal or metalloid to those atoms.", "Electrons between the atoms, as in an electride, count as an atom's unless the density has a maximum there.", "The values leave out spin–orbit coupling."], "structure": {"origin_choice": 2, "cell": {"a": 4.531, "b": 4.698, "c": 9.596}, "sites": [["Au", "2a", 0.25, 0.25, 0.0106], ["Au", "2a", 0.25, 0.25, 0.6705], ["Zn", "2b", 0.25, 0.75, 0.1691], ["In", "2b", 0.25, 0.75, 0.4953], ["In", "2b", 0.25, 0.75, 0.8223]], "relaxed_in": "r²SCAN", "starting_structure": "a calculated one from the Alexandria database"}, "values": {"mean_charges_e": {"Au": -0.91, "Zn": 0.51, "In": 0.65}, "charges_of_unlike_sites_e": {"Au1": -0.74, "Au2": -1.07, "In1": 0.58, "In2": 0.73}, "mean_basin_volumes_Å3": {"Au": 23.8, "Zn": 14.4, "In": 20.1}}, "ground_state": {"method": "r²SCAN", "program": "our DFT code", "energy_above_hull_meV_per_atom": 55, "magnetic_order": "none"}, "run_times": {"this_property": ["Our DFT code, r²SCAN single point with Bader charges (10 atoms, 448 k-points): 69 s on 4 vCPUs (Intel Xeon)."]}}